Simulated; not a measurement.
{"formula": "C17H12BrFN2O2", "space_group": "P-1", "property": "band gap", "method": {"name": "HSE06, without phonons or spin–orbit coupling, but for the values that name the coupling", "program": "dft", "known_error": ""}, "notes": ["HSE06's band edges were sought on its k-mesh, at points where the ground state's bands lie at or near their edges, and where its own levels pointed to a narrower gap. So a place that symmetry doesn't fix is usually taken from those bands, and is only rough.", "Coordinates of k are in the reciprocal axes of the conventional cell."], "caution": "The crystal's structure or ground state is in some doubt; see the notes after the results.", "structure": {"cell": {"a": 4.788, "b": 11.176, "c": 14.373, "alpha": 81.59, "beta": 81.38, "gamma": 75.04}, "sites": [["C", "2i", 0.0316, 0.1026, 0.1886], ["C", "2i", 0.0459, 0.2145, 0.3934], ["C", "2i", 0.0183, 0.2229, 0.1436], ["C", "2i", 0.1311, 0.7331, 0.935], ["C", "2i", 0.1076, 0.9738, 0.8459], ["C", "2i", 0.1923, 0.0577, 0.2743], ["C", "2i", 0.1695, 0.3406, 0.7311], ["C", "2i", 0.1773, 0.7699, 0.5231], ["C", "2i", 0.1817, 0.4504, 0.7626], ["C", "2i", 0.191, 0.9418, 0.5869], ["C", "2i", 0.2288, 0.672, 0.4728], ["C", "2i", 0.2637, 0.8121, 0.9689], ["C", "2i", 0.255, 0.932, 0.9252], ["C", "2i", 0.3609, 0.2978, 0.654], ["C", "2i", 0.3789, 0.519, 0.72], ["C", "2i", 0.4324, 0.5245, 0.3572], ["C", "2i", 0.4357, 0.6354, 0.3921], ["H", "2i", 0.0085, 0.2915, 0.7665], ["H", "2i", 0.139, 0.64, 0.9703], ["H", "2i", 0.0875, 0.6096, 0.4998], ["H", "2i", 0.1005, 0.0672, 0.811], ["H", "2i", 0.1282, 0.2825, 0.1698], ["H", "2i", 0.2428, 0.9562, 0.288], ["H", "2i", 0.2785, 0.4709, 0.3909], ["H", "2i", 0.3948, 0.0879, 0.2648], ["H", "2i", 0.3445, 0.2128, 0.6304], ["H", "2i", 0.3585, 0.993, 0.9522], ["H", "2i", 0.3856, 0.604, 0.7464], ["H", "2i", 0.4736, 0.8908, 0.4685], ["O", "2i", 0.2161, 0.278, 0.3594], ["O", "2i", 0.2607, 0.0348, 0.6022], ["N", "2i", 0.0244, 0.108, 0.3589], ["N", "2i", 0.3041, 0.8701, 0.5149], ["Br", "2i", 0.4552, 0.7553, 0.0796], ["F", "2i", -0.006, 0.4912, 0.8374]], "relaxed_in": "r²SCAN+rVV10", "starting_structure": "a measured one from the Crystallography Open Database"}, "values": {"band_gap_eV": 2.83, "gap_type": "indirect", "valence_top_at": "zone-boundary point k = (0.5, 0, 0)", "conduction_bottom_at": "Γ", "least_direct_gap_eV": 3.08, "least_direct_gap_at": "near k = (0.06, −0.33, 0.01)", "band_gap_with_spin_orbit_eV": 2.83}, "ground_state": {"method": "r²SCAN+rVV10", "program": "dft", "energy_above_hull_meV_per_atom": 270, "band_gap_eV": 2.18, "magnetic_order": "none"}, "notes_on_the_results": {"notes": ["Spin–orbit coupling doesn't change the gap in r²SCAN on this structure, and so is taken not to change HSE06's.", "The remaining notes are on the crystal's structure and ground state.", "Its volume ends 6% smaller and its cell's a ends 7% shorter than in the measured structure from which it began. The calculation leaves out thermal and zero-point expansion."]}, "run_times": {"this_property": ["HSE06 single point with band energies (70 atoms, 12 k-points, bands at 5 k-points): 67 s on 32 vCPUs (Intel Xeon).", "r²SCAN single point, 2 runs (70 atoms): 23 s (64 k-points) and 35 s (16 k-points) on 16 vCPUs.", "r²SCAN single point with band energies, 4 runs (70 atoms, 16 k-points): from 13 s to 33 s (both of those: bands at 15 k-points) on 16 vCPUs, summing to 82 s.", "r²SCAN+SOC single point with band energies (70 atoms, 16 k-points, with a search for the band edges over many further k-points): 24 s on 16 vCPUs (AMD EPYC).", "Together these used 79 vCPU-minutes.", "Of these, the runs added for a study of the band edges with spin–orbit coupling (methods run: r²SCAN, r²SCAN+SOC) used 44 vCPU-minutes.", "A calculation may also rest on runs that weren't added for it."]}}